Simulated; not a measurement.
{"material": "an amorphous solid of 70.5% SiO₂, 10.4% CaO, 13.2% Na₂O, 5.9% MgO by moles", "nominal_atomic_percent": {"Ca": 3.65, "Mg": 2.09, "Na": 9.31, "O": 60.1, "Si": 24.85}, "how_its_cells_were_made": "The learned potential PET-MAD-S 1.6 cooled 6 melts of about 100 atoms (starting temperature 3700 to 4100 K) at 81 to 90 K/ps, with its pressure corrected to DFT's, to 45% of their starting temperature, and then to 300 K in a few ps. VASP, in r²SCAN+rVV10 without spin, then relaxed each glass's atoms and volume at 0 K. Springs kept the hot anions from pairing. So fast a quench leaves more disorder than a real glass has, and the composition may really crystallise or unmix.", "cell": "Number 4 of 6. One cell's values scatter about the glass's.", "atoms_in_the_cell": {"Ca": 4, "Mg": 2, "Na": 10, "O": 61, "Si": 25}, "structure": {"method": "A learned potential's quench, last relaxed in r²SCAN+rVV10 by our DFT code.", "cubic_cell_side_angstrom": 11.143, "positions_angstrom": {"Ca": [[2.33, 8.96, 11.02], [1.69, 6.69, 3.24], [0.41, 0.4, 9.83], [5.46, 2.22, 1.43]], "Mg": [[0.57, 2.09, 7.26], [4.47, 6.46, 5.09]], "Na": [[5.87, 10.95, 4.68], [0.5, 10.43, 5.38], [5.25, 5.87, 8.18], [10.7, 4.46, 1.65], [1.64, 2.12, 0.95], [4.8, 2.18, 8.81], [9.06, 9.65, 0.2], [6.03, 3.68, 4.47], [6.97, 9.25, 7.73], [5.06, 8.62, 2.48]], "O": [[8.08, 10.78, 2.9], [8.26, 3.43, 10.66], [8.49, 6.81, 0.28], [4.13, 10.98, 7.21], [0.46, 8.13, 5.42], [1.89, 3.79, 6.05], [1.27, 10.89, 0.69], [9.65, 9.36, 4.62], [8.63, 4.11, 4.82], [2.68, 3.93, 10.7], [8.34, 3.18, 8.12], [6.55, 1.65, 3.58], [9.76, 6.57, 5.09], [4.6, 8.94, 8.74], [2.67, 6.92, 5.25], [3.96, 2.27, 6.61], [5.9, 1.26, 10.5], [8.49, 8.3, 2.36], [10.81, 6.98, 9.37], [6.72, 9.94, 10.02], [5.99, 3.96, 9.18], [1.58, 8.67, 2.05], [4.57, 8.99, 0.29], [2.56, 8.99, 6.88], [1.7, 0.79, 6.44], [3.64, 0.54, 4.68], [10.43, 10.03, 2.2], [8.55, 0.69, 10.54], [3.5, 1.33, 2.13], [0.79, 4.64, 8.99], [10.28, 8.65, 7.3], [6.34, 8.83, 4.33], [6.4, 6.7, 1.79], [1.66, 2.19, 8.93], [3.27, 4.2, 8.18], [2.36, 10.27, 9.2], [7.43, 0.64, 8.26], [10.86, 2.79, 5.52], [0.51, 4.7, 3.81], [9.33, 1.84, 3.65], [1.54, 5.54, 1.31], [6.26, 7.4, 9.97], [5.66, 7.35, 6.42], [4.51, 4.69, 5.85], [5.48, 4.24, 2.31], [7.17, 6.26, 4.61], [8.47, 1.72, 6.06], [10.51, 2.23, 0.38], [1.49, 11.03, 3.34], [10.14, 1.22, 8.04], [8.82, 5.72, 2.69], [8.04, 5.57, 9.13], [8.55, 8.16, 9.19], [1.48, 6.73, 7.54], [2.23, 6.53, 10.09], [4.19, 6.49, 3.14], [7.97, 1.94, 1.49], [10.68, 9.53, 9.83], [8.18, 8.14, 6.19], [4.17, 5.86, 0.61], [1.82, 2.38, 3.85]], "Si": [[7.06, 0.4, 9.88], [1.77, 7.7, 6.28], [7.82, 6.93, 9.94], [7.99, 6.85, 1.82], [3.27, 0.84, 6.25], [2.67, 1.04, 3.44], [8.64, 1.65, 7.7], [0.93, 10.14, 2.06], [5.05, 5.73, 2.01], [1.01, 3.51, 4.68], [2.09, 3.68, 9.2], [9.85, 8.12, 5.76], [7.55, 4.01, 9.29], [8.66, 5.67, 4.35], [2.65, 5.47, 0.21], [10.15, 8.4, 8.89], [9.3, 2.65, 5.03], [3.44, 3.82, 6.59], [8.94, 2.12, 0.18], [1.03, 6.24, 8.98], [6.82, 7.74, 5.38], [5.46, 8.85, 10.15], [7.96, 1.27, 2.96], [9.16, 9.59, 3.11], [3.35, 9.79, 8.06]]}}, "density": {"method": "The volume that VASP's r²SCAN+rVV10 gave after the learned potential's quench.", "known_error": "It was 4% from the measured density (root mean square) in 45 oxide glasses and dense films.", "g_per_cm3": 2.54}, "thermal_conductivity": {"method": "Calculated by the harmonic theory of Allen and Feldman, in r²SCAN+rVV10 without spin, by our plane-wave PAW DFT code. That relaxed the cell's atoms again at its volume, to 0.003 eV/Å, and found its force constants by perturbation theory, at 500 eV and Γ. They were interpolated to 4×4×4 wavevectors, with the long-ranged forces of the Born charges. A mode's diffusivity sums its couplings to the others by the heat flux, and we gave that sum's delta function a Gaussian's standard deviation of 1.3 meV, which is four spacings of the lower half of the modes. The modes have Bose–Einstein statistics, and the structure is frozen at every temperature. Anharmonicity, the long free paths of sound waves, any electrons' heat and a film's interfaces are left out.", "known_error": "It usually reads low, and it failed its check on films. For about 55 bulk oxide glasses at room temperature, it gave a median 0.8 of the measured value, and 0.65 to 1.1 for eight in ten. About a quarter of those were measured as diffusivities, which we multiplied by our own heat capacities. For 19 oxide and nitride films the median was 0.8 too, but that range was 0.5 to 1.6, and it predicted the changes between one laboratory's films no better than assuming none. In–Zn and In–Ga–Zn oxides read 0.45 to 0.75, and no oxide of Hf or Zr could be checked. Other temperatures are nearly unchecked, and the cold values can be much lower still, as Si₃N₄'s was at 100 K.", "cautions": ["Some of these results are doubtful; see the notes after them."], "at_300_k_w_per_m_k": 0.905, "along_x_y_and_z_at_300_k_w_per_m_k": [0.82, 0.945, 0.95], "by_temperature_w_per_m_k": {"100 K": 0.491, "150 K": 0.658, "200 K": 0.769, "250 K": 0.847, "300 K": 0.905, "400 K": 0.984, "500 K": 1.03, "600 K": 1.06}, "notes_on_the_results": {"cautions": ["In this cell, some interpolated modes away from Γ are imaginary, and are left out."]}}, "dielectric_response": {"method": "Perturbation theory in r²SCAN+rVV10 by our DFT code, on a shifted 2×2×2 mesh, with the ions' part from the harmonic modes at Γ. One soft mode can dominate that part in a cell.", "known_error": "These weren't themselves checked against measurements. In 356 oxide cells both constants were a median 2% above those of a method in VASP, whose static constant erred by about 25% against measured oxides. That one was 1.6 to 1.8 times too high for five of nine films with much La or Zr, and only 0.4 to 0.6 of the four highest measured constants, those of Nb₂O₅, SrTa₂O₆, LaLuO₃ and a bismuth borate.", "electronic_dielectric_constant": 2.36, "static_dielectric_constant": 6.34, "mean_born_charges_e": {"Ca": 2.32, "Mg": 1.93, "Na": 1.09, "O": -1.67, "Si": 3.1}}, "run_times": ["r²SCAN+rVV10 relaxation, perturbation theory with a field and Allen–Feldman sums in our DFT code (102 atoms): 484 s on 16 vCPUs (AMD EPYC)."]}